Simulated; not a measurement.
{"formula": "Ca2Au2Sn", "space_group": "C2/c", "property": "Mössbauer parameters", "of": {"nucleus": "197Au"}, "method": {"name": "r²SCAN", "program": "dft", "known_error": "Those of linear gold(I) were 11 to 38% too small, and those of square-planar gold(III) up to 1.9 mm/s off, most of all where the measured one is near zero."}, "notes": ["Spin–orbit coupling is left out, which can move the gradients at and beside Au and Sn. In our tests it moved some heavy elements' by next to nothing, and Bi's in Bi₂Se₃ by over half.", "The line was fitted to shifts from −1.47 to +2.45 mm/s, so one outside that range may be further off."], "structure": {"cell": {"a": 10.413, "b": 5.787, "c": 8.358, "beta": 105.79}, "sites": [["Ca", "8f", 0.1528, 0.1458, 0.1509], ["Au", "8f", 0.1352, 0.3696, 0.4905], ["Sn", "4e", 0, 0.6896, 0.25]], "relaxed_in": "r²SCAN", "starting_structure": "a calculated one from the Alexandria database"}, "values": {"sites": {"Au": {"isomer_shift_mm_per_s": null, "quadrupole_splitting_mm_per_s": 4.11, "Vzz_1e21_V_per_m2": 38.3, "asymmetry": 0.25, "Vzz_axis": "at 90° to its shortest bond (to Au)"}}}, "ground_state": {"method": "r²SCAN", "program": "dft", "energy_above_hull_meV_per_atom": 30, "magnetic_order": "none"}, "notes_on_the_results": {"notes": ["The parameters are for atoms at rest. Velocities are for the γ ray of 77.3 keV. The splitting has the sign of eQVzz, for the ground level's tabulated quadrupole moment Q of +547 mb (Stone, IAEA, INDC(NDS)-0833, 2021).", "At Au the isomer shift comes out as +4.45 mm/s.", "By Löwdin's projections in the DFT code, Au's d orbitals hold 9.69 electrons, and dxy + dx²−y² − (dxz + dyz)/2 − dz² is 0.00, with z along the axis of Vzz. These counts move charge from anions to cations, so they compare only between sites with like neighbours, and to about 0.03 electron. A positive imbalance makes Vzz more positive, but uneven p orbitals, which aren't counted, often outweigh it.", "The isomer shift is against a source in Pt, from the density at the nucleus by a straight line that is fitted to the measured shifts of 12 sites. It misses those by nearly a fifth of their range, so the shift isn't given as a value."]}, "run_times": {"this_property": ["r²SCAN single point with electric field gradients (10 atoms, 1,600 k-points): 2.0 min on 16 vCPUs (Intel Xeon).", "r²SCAN single point with electric field gradients on a coarser k-mesh as a check (10 atoms, 810 k-points): 83 s on 4 vCPUs (Intel Xeon).", "r²SCAN single point (10 atoms, 405 k-points): 26 s on 16 vCPUs (Intel Xeon).", "Together these used 45 vCPU-minutes."]}}